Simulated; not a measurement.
{"film": "amorphous InGaZnO₄ of low density (5.53 g/cm³)", "defect": "an oxygen vacancy", "method": "Plane-wave PAW DFT in VASP 6.6.1, with the potentials In_d, Ga_d_GW, Zn, O and H, at 450 eV, in a periodic amorphous cell of about 72 metal atoms, made self-consistent at the one k-point (¼, ¼, ¼). Each run begins with a rough one in PBEsol, which in a charged cell gives a BRMIX warning, as it starts from neutral atoms. Every run is a single point at a structure that r²SCAN relaxed in our DFT code, in a cell that a learned potential had quenched. A defect's structure is a minimum from a search about one site. It needn't be the lowest there, nor its charge the stable one. The cell has one defect for about 100 O, and a uniform background cancels any charge. Its O are matched to the perfect film's by the least movement, which also names any vacant site, and a distance from the defect is from the nearest of that site and its H. r²SCAN and LAK are meta-GGAs, and HSE06 is a screened hybrid. A shift is a core electron's binding energy, as XPS sees it, less its element's mean in the perfect cell. An initial-state shift has no hole, and is that of the depth of r²SCAN's 1s level, for the metals too. A shift with the hole comes from the cost in total energy of taking an electron from one atom's O 1s, In 3d, Ga 2p or Zn 2p shell and out of the cell, while the valence electrons relax, without spin, and the atoms and the other core electrons are held. That cost less the 1s level's depth is set against its mean over eight O, or two atoms of that metal, drawn at random from the perfect cell, and the difference is added to the initial-state shift. A defect's cell is aligned with the perfect one on the levels of the half of the atoms that lie furthest from the defect. The atoms described are any hydroxyl's O, the nearest metal to any H on metal and, where electrons are trapped, the nearby metal or pair of metals whose spheres gain most s electrons in r²SCAN. Beside an H, those must also match the metals that hold the electrons in our DFT code. If that leaves no O or no metal, the most changed one is added, which is that within 4 Å whose 1s level the defect moves most, up or down. In, Ga and Zn count as bonded to O within 2.65, 2.35 and 2.5 Å, and to H within 2.45, 2.2 and 2.25, and H to O within 1.3.", "film's_making": "The film is modelled by 8 cubic, periodic and stoichiometric cells of 168 atoms, with no surface and no hydrogen of their own. A learned potential cooled each from a melt, at 10 K/ps from 1,900 to 700 K, in a swollen box that it then released, which left it less dense, with wider voids. r²SCAN relaxed the cells to zero pressure, though a cube keeps a shear stress of about 1 GPa, and aged them: it put a vacancy (neutral, and +2) or a proton at each O, or a hydride beside each metal atom, relaxed, undid that and relaxed again, and kept any form that was over 0.04 eV lower with no O–O or metal–metal bond. A wider search can still find lower ones. A sputtered or ALD film isn't made so, and its structure may differ.", "known_errors": "An initial-state shift can have the wrong sign beside a defect: in our first 450 or so defects, r²SCAN's hole added 0.4 to 1.0 eV at a hydroxyl, and took 0.3 to 1.0 eV from a metal with trapped electrons, 0.2 ± 0.1 from a hydride's metal and 0.1 ± 0.2 from an O beside a vacancy. Beside a charged defect that was alone, with no free carriers, the shifts would be roughly 0.2 eV higher for each positive charge and lower for each negative one, which can be 100% of them, and that isn't added. The few drawn atoms leave the zero of the shifts with a hole unsure by about 0.04 eV, or 8% of a shift of 0.5 eV. In five defects' cells, a cutoff of 600 eV or four k-points moved r²SCAN's shifts by at most 0.01 eV, or 2% of their mean size. Between gases, such shifts were within about 5% of those of PySCF with all electrons, though each metal had only two or three gases. No larger cell was tried, and no second code has repeated a film.", "lab_check": "Against hydroxyls' measured O 1s shifts in eight crystalline hydroxides and oxyhydroxides, r²SCAN's were 14% (0.16 eV) off on average, mostly too small, which passes our bar of 25%. LAK's and HSE06's were 12% off. In amorphous InGaZnO₄, ZnGa₂O₄ and ZnAl₂O₄, seven separations of O 1s from a metal's line, less the same in that metal's own oxide, were 92% (0.23 eV) off in r²SCAN, which misses that bar, though the sources themselves scatter by 0.1 to 0.3 eV. The shifts of metal–metal bonds in GaSe and InSe had the right sign and were 33% too small, but are too few for a test. No shift at a vacancy or a hydride was checked.", "series": "XPS shifts: oxygen vacancies in amorphous InGaZnO₄ of low density (5.53 g/cm³)", "cell": {"name": "cell 7, site 136", "atoms_with_no_defect": "In24 Ga24 Zn24 O96", "side_Å": 13.14, "film's_density_g/cm³": 5.53}, "charge": "0", "metals_about_the_vacant_site_in_the_perfect_film": "InGaZn", "atoms_within_4_Å_of_the_defect_or_described_below,_by_their_numbers_in_this_cell,_xyz_in_Å": "the vacant site: 0.00 0.00 0.00; Zn 57: 0.31 1.15 1.80; In 4: -1.91 -0.74 -0.75; O 156: 0.21 2.26 -0.32; Ga 31: 1.34 1.49 -1.66; O 109: 0.66 0.16 -2.75; O 154: -1.07 0.17 2.63; O 130: -0.85 -2.78 0.24; O 162: 2.16 0.36 2.26; O 152: 2.90 1.02 -0.92; O 99: -2.95 1.28 -0.16; Zn 62: -1.27 -2.06 2.15; Zn 67: -1.75 2.73 -0.73; In 16: 0.95 -3.20 -0.63; O 83: -2.89 -1.40 1.17; Zn 54: 3.45 0.21 0.76; In 6: -3.18 0.52 2.00; O 128: 2.17 -2.38 -2.01; O 102: 1.23 2.84 2.22; Ga 32: 1.21 3.64 0.47; O 108: 0.54 -2.29 3.08; Ga 41: 1.54 -1.31 -3.42", "about_this_form": ["In r²SCAN this form's highest filled level lies over the conduction edge or within 0.3 eV of it, so in a larger cell the band may take its electrons."], "atoms": [{"line": "O 1s of atom 156", "is": "the most changed O within 4 Å", "neighbours_(and_how_many_O_each_metal_has)": "Ga at 1.88 Å (4 O), Ga at 1.91 Å (4 O), Zn at 2.06 Å (4 O), Zn at 2.40 Å (4 O)", "from_the_defect_Å": 2.29, "in_the_perfect_film": "Ga at 1.82 Å (4 O), Ga at 1.89 Å (4 O), Zn at 1.97 Å (4 O)", "moved_from_there_Å": 0.68, "initial-state_shift_in_r²SCAN_eV": 1.4, "of_which_the_change_from_the_perfect_film_eV": 0.87, "shift_with_the_hole_eV": {"r²SCAN": 1.25, "LAK": 1.24, "HSE06": 1.27}}, {"line": "In 3d of atom 4", "is": "a metal with a share of the trapped electrons", "neighbours": "O at 2.11, 2.25, 2.34 and 2.50 Å; nearest metal In at 3.25 Å", "from_the_defect_Å": 2.19, "in_the_perfect_film": "O at 2.07, 2.11, 2.13, 2.19 and 2.24 Å; nearest metal In at 3.20 Å", "moved_from_there_Å": 0.22, "s_electrons_gained_in_r²SCAN": 0.21, "initial-state_shift_in_r²SCAN_eV": -0.15, "of_which_the_change_from_the_perfect_film_eV": -0.21, "shift_with_the_hole_eV": {"r²SCAN": -1.34, "LAK": -1.3, "HSE06": -1.56}}], "other_atoms_within_4_Å": {"columns": "the atom (and its neighbours), its distance from the defect in Å, its initial-state shift in r²SCAN, and the change in that from the perfect film, in eV", "rows": ["Zn 57 (4 O) 2.16 1.03 0.75", "Ga 31 (4 O) 2.60 0.39 0.35", "O 109 (Ga3) 2.83 0.31 -0.09", "O 154 (InZn3) 2.84 0.11 0.16", "O 130 (In3Zn, was In3) 2.91 -0.04 0.03", "O 162 (GaZn3) 3.15 0.81 0.25", "O 152 (InGaZn) 3.21 0.05 0.13", "O 99 (In2GaZn) 3.22 0.08 -0.19", "Zn 62 (5 O, was 4 O) 3.23 -0.25 -0.33", "Zn 67 (4 O) 3.33 0.34 0.21", "In 16 (4 O) 3.39 0.10 -0.15", "O 83 (In3Zn) 3.42 -0.67 -0.40", "Zn 54 (4 O) 3.54 0.17 0.05", "In 6 (6 O) 3.79 -0.47 -0.25", "O 128 (InGaZn) 3.79 -0.12 -0.11", "O 102 (GaZn3) 3.80 0.68 0.17", "Ga 32 (4 O) 3.86 0.61 0.47", "O 108 (Ga2Zn) 3.87 0.07 -0.14", "Ga 41 (4 O) 3.97 -0.29 -0.13"]}, "initial-state_shifts_in_r²SCAN_of_the_cell's_95_O": {"mean_change_from_the_perfect_film_of_the_11_within_4_Å_eV": 0.06, "greatest_eV": {"here": 1.4, "at_the_same_sites_in_the_perfect_film": 0.65}, "number_over_+0.8_eV": {"here": 5, "at_the_same_sites_in_the_perfect_film": 0}}, "mean_seconds_for_one_hole_on_16_vCPUs,_with_the_last_two_starting_from_r²SCAN's_orbitals": {"the start in PBEsol": 268, "r²SCAN": 420, "LAK": 525, "HSE06": 2882}, "run_times": ["r²SCAN ground state, with core levels and field gradients, in VASP, 2 runs (167 to 168 atoms): 681 to 766 s each on 16 vCPUs (AMD EPYC, Intel Xeon).", "single points with a core hole in r²SCAN, then LAK, then HSE06, in VASP, 2 runs (167 atoms): 3,659 to 4,533 s each on 16 vCPUs (AMD EPYC).", "LAK ground state, with core levels and field gradients, in VASP (167 atoms): 660 s on 16 vCPUs (Intel Xeon).", "HSE06 ground state, with core levels and field gradients, in VASP (167 atoms): 3,706 s on 16 vCPUs (AMD EPYC)."]}